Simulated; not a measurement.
{"formula": "Rb2SnTe5", "space_group": "I4/mcm", "property": "spontaneous polarisation and its reversal", "method": {"name": "the symmetry of the structure as r²SCAN+rVV10 relaxed it, within 0.03 Å", "program": "dft", "known_error": "A shallow polar well can be lost in this method, as that of SbSI, a real ferroelectric, was in our tests."}, "notes": ["The values leave out spin–orbit coupling.", "The remaining notes are on the crystal's structure and ground state.", "Without spin–orbit coupling, a narrow gap in r²SCAN+rVV10 of a compound of Sb, Te, Hg or Tl can be too wide as well as too narrow."], "structure": {"cell": {"a": 8.676, "c": 15.517}, "sites": [["Rb", "4a", 0, 0, 0.25], ["Rb", "4c", 0, 0, 0], ["Sn", "4b", 0, 0.5, 0.25], ["Te", "4d", 0, 0.5, 0], ["Te", "16l", 0.1769, 0.6769, 0.1369]], "relaxed_in": "r²SCAN+rVV10", "starting_structure": "a calculated one from the Materials Project"}, "values": {"spontaneous_polarisation_μC_per_cm2": 0}, "ground_state": {"method": "r²SCAN+rVV10", "program": "dft", "energy_above_hull_meV_per_atom": 0, "magnetic_order": "none"}, "notes_on_the_results": {"notes": ["The polar starting structure relaxes into one that isn't polar, and so has nothing to reverse.", "The remaining notes are on the crystal's structure and ground state.", "The crystal's relaxation began in space group I4cm with 16 atoms in the primitive cell, and ended within 0.03 Å of the higher symmetry of space group I4/mcm."]}}